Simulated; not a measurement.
{"material": "amorphous Si₇₂H₂₂N₆ at 1.981 g/cm³", "family": "covalent amorphous films", "design": {"base": "Si", "second": "H", "second_percent": 22, "third": "N", "third_percent": 6, "fourth": null, "fourth_percent": 0, "packing": 87}, "nominal_atomic_percent": {"H": 22.0, "N": 6.0, "Si": 72.0}, "method": "One cell of this glass, which learned potentials quenched from the melt and DFT then relaxed. One cell's values scatter about the glass's. Springs hindered gas molecules from forming while it was hot, and where there is Si they also hinder any O from bonding to C or H. The density is an input. So fast a quench leaves far more dangling bonds than a real film has, and the composition may really crystallise or unmix. VASP then calculated the cells in r²SCAN+rVV10 at one k-point, without spin. A learned potential proposes how the ions follow a strain or a field, and directions in which it slides are pinned. That can leave one cell's modulus a fifth too high. The moduli are Voigt's averages, an upper bound. Neighbours are counted within 0.4 Å of the sum of their covalent radii but not across four-membered rings, and their means are over the atoms other than hydrogen. The mean bond length averages each kind of bond's median, and leaves out bonds to hydrogen. The formation energy is from the elements' crystals and molecules, with no correction. The electrons' responses are plain r²SCAN's. The spectrum is of independent electrons on a finer mesh, with the empty bands raised by HSE06's shift. The index is at 633 nm, from ε∞ in a finite field, with that spectrum's dispersion.", "check_against_measurements": {"summary": "Against measurements on deposited films, at their measured densities, this method's mean error, and its root-mean-square error in a change, were: Young's modulus 15% high and 31% (9 cases, and 4 with no value); index 31% high and 76% (10 cases, and 7 with no value); dielectric constant κ 4% low and 23% (13 cases, and 1 with no value). Over amorphous materials of all sorts, they were 1% high and 2% for 50 bond lengths, and 1% high and 13% for 53 coordination numbers. The index did no better than predicting no change. No formation energy or thermal conductivity was compared.", "properties": {"Young's modulus": {"bar": "missed, with an error in a change of 31%, against a bar of 22% and 143% for predicting no change", "least_change_taken_as_resolved": "37%"}, "dielectric constant κ": {"bar": "missed, with an error in a change of 23%, against a bar of 15% and 40% for predicting no change", "least_change_taken_as_resolved": "27%"}, "mean bond length": {"bar": "missed, with an error in a change of 2.7% among films, against a bar of 2% and 22% for predicting no change", "least_change_taken_as_resolved": "4%"}, "mean coordination number": {"bar": "missed, with an error in a change of 13% (15% among films), against a bar of 10% and 69% for predicting no change", "least_change_taken_as_resolved": "17%"}}, "failed": {"refractive index": "an error in a change of 76%, against a bar of 3.5% and 18% for predicting no change"}}, "atoms_in_the_cell": {"H": 27, "N": 7, "Si": 87}, "density_g_per_cm3": 1.981, "youngs_modulus_gpa": 73.67, "mean_coordination": 3.947, "mean_bond_length_angstrom": 2.286, "formation_energy_ev_per_atom": 0.121, "pressure_gpa": 0.525, "bulk_modulus_gpa": 46.616, "shear_modulus_gpa": 29.787, "hse06_gap_between_levels_at_gamma_ev": 0.086, "failures": ["It gave no response to a field. Its gap in r²SCAN is under 0.25 eV, which is too narrow for a finite field."], "structure_from_the_learned_potential": {"cubic_cell_side_angstrom": 12.913, "positions_angstrom": {"H": [[12.69, 4.937, 2.437], [4.132, 9.356, 5.231], [8.567, 9.601, 2.104], [1.624, 12.489, 3.786], [3.218, 11.101, 3.051], [12.476, 12.54, 4.53], [6.031, 8.854, 4.391], [7.225, 8.878, 7.873], [10.376, 10.499, 0.55], [7.327, 0.836, 2.915], [10.529, 6.372, 2.43], [12.254, 10.976, 11.985], [12.664, 7.704, 1.74], [1.85, 10.079, 4.993], [8.271, 9.929, 11.707], [7.278, 11.013, 6.107], [12.313, 11.883, 1.284], [2.607, 7.94, 2.571], [1.494, 4.077, 4.044], [10.159, 4.222, 4.221], [10.05, 9.884, 4.222], [9.281, 12.384, 0.042], [3.859, 6.745, 4.86], [8.938, 7.825, 6.37], [0.201, 5.472, 5.552], [6.979, 7.398, 5.064], [1.927, 9.65, 0.821]], "N": [[11.715, 0.23, 4.82], [6.269, 8.253, 11.382], [3.951, 8.107, 0.331], [7.433, 8.82, 8.866], [1.519, 12.702, 12.777], [12.515, 2.932, 5.426], [2.12, 3.979, 6.512]], "Si": [[3.547, 12.154, 6.735], [6.709, 3.751, 11.827], [5.052, 12.529, 1.117], [2.142, 1.108, 9.46], [4.282, 9.845, 9.212], [0.994, 7.564, 11.601], [2.61, 9.024, 12.564], [9.779, 2.905, 3.608], [6.007, 8.301, 9.664], [3.718, 1.979, 4.019], [0.179, 2.105, 10.294], [11.468, 3.46, 12.877], [11.64, 1.333, 11.995], [6.463, 1.071, 6.087], [5.04, 7.284, 12.151], [3.658, 3.626, 5.7], [6.564, 1.338, 1.731], [4.901, 2.415, 11.13], [3.881, 6.202, 10.473], [8.176, 0.412, 10.172], [5.557, 9.25, 3.05], [2.173, 4.508, 8.202], [7.728, 4.144, 9.735], [12.888, 0.177, 0.627], [5.312, 6.299, 8.64], [1.48, 0.133, 7.475], [9.356, 0.701, 12.11], [0.373, 9.511, 8.339], [5.221, 11.864, 8.412], [5.149, 2.728, 7.297], [5.514, 11.458, 12.051], [9.613, 3.608, 1.373], [0.546, 4.385, 10.076], [9.018, 9.454, 9.144], [2.84, 0.434, 0.86], [3.689, 2.857, 9.166], [11.284, 12.511, 8.373], [8.041, 2.346, 0.236], [5.825, 0.241, 10.412], [7.974, 2.608, 5.101], [9.474, 1.678, 6.567], [9.542, 5.926, 1.402], [4.249, 5.262, 2.055], [10.284, 5.09, 7.089], [3.573, 2.521, 0.196], [0.294, 3.943, 1.452], [1.995, 5.46, 11.544], [11.433, 1.907, 8.734], [10.723, 12.563, 6.114], [3.005, 10.008, 5.936], [3.072, 6.679, 8.31], [4.73, 0.088, 4.884], [4.57, 5.487, 4.456], [12.366, 7.927, 9.752], [2.413, 4.49, 0.677], [0.826, 4.142, 5.36], [9.881, 4.547, 9.328], [1.831, 12.311, 11.068], [11.353, 9.917, 12.511], [7.336, 8.9, 1.63], [8.063, 4.771, 6.019], [11.608, 6.999, 7.584], [2.048, 0.793, 3.025], [9.057, 11.745, 8.769], [7.26, 12.026, 7.217], [9.042, 2.173, 8.893], [7.45, 6.566, 2.047], [12.294, 7.903, 0.307], [4.852, 2.848, 2.163], [11.805, 1.852, 4.228], [11.347, 4.95, 11.056], [2.573, 8.899, 7.902], [3.987, 7.73, 2.04], [4.678, 11.392, 3.108], [3.484, 10.665, 11.208], [10.545, 10.263, 5.578], [0.435, 11.681, 9.096], [11.369, 3.058, 6.724], [6.543, 4.535, 7.803], [10.478, 6.742, 12.293], [0.17, 1.817, 2.329], [6.02, 5.546, 0.457], [9.915, 8.641, 7.157], [10.386, 8.624, 10.847], [6.906, 6.071, 4.4], [12.331, 8.862, 6.258], [6.948, 9.576, 12.3]]}}, "structure_relaxed_by_dft": {"cubic_cell_side_angstrom": 12.913, "positions_angstrom": {"H": [[12.633, 4.93, 2.419], [4.106, 9.377, 5.215], [8.578, 9.629, 2.081], [1.592, 12.508, 3.763], [3.209, 11.133, 3.105], [12.458, 12.554, 4.476], [5.99, 8.835, 4.37], [7.251, 8.75, 7.844], [10.403, 10.458, 0.573], [7.381, 0.794, 2.88], [10.555, 6.336, 2.427], [12.253, 10.953, 11.968], [12.698, 7.634, 1.681], [1.807, 10.087, 5.044], [8.26, 9.951, 11.675], [7.227, 10.978, 6.134], [12.334, 11.871, 1.318], [2.622, 7.937, 2.607], [1.519, 4.061, 4.014], [10.114, 4.295, 4.187], [10.071, 9.902, 4.23], [9.28, 12.417, 0.107], [3.881, 6.74, 4.949], [8.966, 7.821, 6.359], [0.233, 5.485, 5.502], [6.969, 7.428, 5.076], [1.884, 9.656, 0.782]], "N": [[11.693, 0.243, 4.777], [6.248, 8.266, 11.38], [3.927, 8.114, 0.32], [7.44, 8.754, 8.847], [1.533, 12.714, 12.778], [12.505, 2.955, 5.397], [2.119, 3.977, 6.515]], "Si": [[3.479, 12.178, 6.77], [6.714, 3.785, 11.838], [5.049, 12.555, 1.137], [2.137, 1.098, 9.44], [4.28, 9.851, 9.215], [1.02, 7.546, 11.553], [2.595, 9.028, 12.537], [9.791, 2.938, 3.619], [5.994, 8.296, 9.654], [3.709, 1.971, 4.053], [0.183, 2.081, 10.301], [11.488, 3.432, 12.859], [11.633, 1.297, 11.98], [6.459, 1.072, 6.104], [5.027, 7.286, 12.158], [3.683, 3.62, 5.734], [6.584, 1.349, 1.74], [4.899, 2.439, 11.163], [3.905, 6.167, 10.484], [8.141, 0.392, 10.184], [5.542, 9.268, 3.031], [2.161, 4.51, 8.213], [7.746, 4.102, 9.73], [12.884, 0.154, 0.622], [5.304, 6.26, 8.663], [1.406, 0.238, 7.406], [9.344, 0.69, 12.11], [0.359, 9.537, 8.355], [5.175, 11.889, 8.423], [5.156, 2.721, 7.34], [5.507, 11.471, 12.074], [9.635, 3.59, 1.365], [0.575, 4.352, 10.123], [9.012, 9.421, 9.116], [2.844, 0.465, 0.865], [3.67, 2.859, 9.204], [11.285, 12.517, 8.394], [8.045, 2.357, 0.22], [5.788, 0.259, 10.425], [7.968, 2.609, 5.089], [9.483, 1.683, 6.57], [9.558, 5.911, 1.397], [4.266, 5.267, 2.106], [10.273, 5.1, 7.079], [3.587, 2.533, 0.225], [0.298, 3.959, 1.443], [2.024, 5.44, 11.571], [11.451, 1.934, 8.729], [10.765, 12.583, 6.124], [2.991, 10.021, 5.956], [3.068, 6.678, 8.344], [4.711, 0.082, 4.924], [4.578, 5.487, 4.493], [12.361, 7.913, 9.739], [2.441, 4.51, 0.723], [0.845, 4.143, 5.333], [9.907, 4.493, 9.318], [1.854, 12.327, 11.059], [11.355, 9.887, 12.5], [7.343, 8.925, 1.623], [8.061, 4.775, 6.001], [11.671, 6.992, 7.587], [2.031, 0.82, 3.03], [9.042, 11.733, 8.772], [7.231, 12.006, 7.231], [9.02, 2.142, 8.885], [7.471, 6.591, 2.043], [12.306, 7.857, 0.26], [4.863, 2.835, 2.201], [11.805, 1.866, 4.2], [11.372, 4.921, 11.042], [2.562, 8.899, 7.923], [3.991, 7.749, 2.036], [4.676, 11.413, 3.136], [3.488, 10.668, 11.212], [10.581, 10.287, 5.577], [0.471, 11.718, 9.081], [11.371, 3.083, 6.719], [6.561, 4.536, 7.793], [10.459, 6.713, 12.258], [0.149, 1.821, 2.287], [6.009, 5.566, 0.477], [9.955, 8.645, 7.131], [10.367, 8.599, 10.84], [6.908, 6.1, 4.404], [12.374, 8.884, 6.245], [6.944, 9.589, 12.283]]}}, "run_times": ["melt and quenches on learned NEPs in LAMMPS, and an anneal on PET-MAD-S 1.6, 6 runs (115 to 121 atoms): 4,624 to 5,620 s each on 4 vCPUs (AMD EPYC, Intel Xeon).", "r²SCAN+rVV10 relaxation in VASP, 6 runs (115 to 121 atoms): 494 to 1,810 s each on 16 vCPUs (AMD EPYC, Intel Xeon).", "r²SCAN response to a field in VASP, with no result, 2 runs: 69 to 113 s each on 16 vCPUs (Intel Xeon).", "r²SCAN+rVV10 elastic constants in VASP, 6 runs (115 to 121 atoms): 899 to 2,186 s each on 16 vCPUs (AMD EPYC, Intel Xeon).", "HSE06 levels in VASP, 4 runs (115 to 121 atoms): 80 to 1,354 s each on 16 vCPUs (AMD EPYC).", "r²SCAN optical spectrum in VASP, 4 runs (115 to 121 atoms): 634 to 1,007 s each on 16 vCPUs (AMD EPYC).", "r²SCAN response to a field in VASP, 2 runs (115 to 121 atoms): 2,473 to 3,291 s each on 16 vCPUs (AMD EPYC).", "r²SCAN+rVV10 force constants in VASP, 2 runs (115 to 121 atoms): 922 to 1,337 s each on 16 vCPUs (AMD EPYC)."]}